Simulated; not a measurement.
{"formula": "Sr2ZnPdO5", "space_group": "Cmc2_1", "property": "point defect", "of": {"defect": "Li on Sr's site", "site": ["Sr", "4a", 0, 0.0998, 0]}, "method": {"name": "r²SCAN supercell at one k-point, searched from several starting structures in PBEsol, corrected for its size, and set against HSE06's band edges", "program": "VASP 6.6.1, with our DFT code for the band edges and the permittivity, and pydefect 0.10.1 for the correction", "known_error": "Twenty-four acceptors' levels were 0.26 eV from measured ones on average, and mostly too deep; formation energies were 0.5 eV off for Schottky and Frenkel pairs, nearly all in halides, and a like calculation of neutral oxygen vacancies was 0.8 eV off."}, "notes": ["Charges from +1 to −1 were calculated, in a supercell of 90 atoms whose images lie 10.3 Å apart. There, at one mean-value k-point, away from Γ, VASP relaxed eleven defect structures with PBEsol, and then, with r²SCAN, the best at each charge that the defect held. A relaxation stops, often at its first step in the second functional, once it is predicted to gain under 4 meV more in the first or 8 meV in the second, and that gain is counted. One that runs out of steps may have up to 50 meV left. The size correction (after Kumagai and Oba) uses a static permittivity of 12.5 to 17.6 by axis. Of two sites it is on the one that is lowest at a charge of −1, by 0.43 eV in PBEsol. Its other charges were started only there, and on another site its levels may differ.", "This Li has no valence electron left to give once the defect's charge is −1, so at +1 the further holes are on the host's atoms. Only the nearest neighbours are listed, so longer bonds may be left out.", "The remaining notes are on the crystal's structure and ground state.", "The gap of an oxide of Zn, Cd, In or tetravalent Sn in r²SCAN is often half the real one."], "caution": "Some of these results are doubtful; see the notes after them.", "values": {"host_band_gap_eV": 1.92, "stable_charges": [1, -1], "transition_levels": [{"charges": "+1/-1", "above_valence_band_eV": 0.77, "below_conduction_band_eV": 1.15}], "formation_energy_with_fermi_level_at_valence_band_top_eV": {"+1": 0.6, "-1": 2.13}, "formation_energy_with_fermi_level_in_mid_gap_eV": 1.18, "growth_for_these_energies": {"chemical_potentials_from_elements_at_0_K_eV": {"Li": -3.26, "Sr": -6.02}, "in_equilibrium_with": ["the phases into which the crystal would decompose, in its place", "solid ZnO from the Materials Project", "solid Sr₂Pd₃O₈ from Alexandria", "solid Sr₃ZnPdO₆ (structure by analogy)", "solid Li₂PdO₃ from the Materials Project", "solid SrPd₃O₄ from the Materials Project"]}}, "structure": {"cell": {"a": 3.28, "b": 14.184, "c": 10.296}, "sites": [["Sr", "4a", 0, 0.0998, 0], ["Sr", "4a", 0, 0.1297, 0.3717], ["Zn", "4a", 0, 0.4496, 0.2193], ["Pd", "4a", 0, 0.2174, 0.6521], ["O", "4a", 0, 0.0723, 0.6232], ["O", "4a", 0, 0.2745, 0.0289], ["O", "4a", 0, 0.2989, 0.2735], ["O", "4a", 0, 0.358, 0.678], ["O", "4a", 0, 0.4989, 0.3881]], "relaxed_in": "r²SCAN", "starting_structure": "a calculated one from the Alexandria database"}, "ground_state": {"method": "r²SCAN", "program": "our DFT code", "energy_above_hull_meV_per_atom": 63, "magnetic_order": "none"}, "notes_on_the_results": {"notes": ["Aligned by the mean electrostatic potential, HSE06's valence-band top lies 0.91 eV below r²SCAN's, and its conduction-band bottom 0.35 eV above r²SCAN's, whose gap is 0.65 eV with the supercell's settings. Unless it is said below, a deep level stays put while those edges move, so its depth changes by that edge's shift.", "The level (+1/−1) takes more than one electron at once (negative U), and there the charge 0 lies 0.25 eV higher with its hole self-trapped (and its self-interaction taken out).", "At a charge of −1, it has 3 O at 1.96 to 2.09 Å, where Sr had 6 O at 2.44 to 2.75 Å (of which 3 O are now 2.95 to 3.32 Å away), and lies 0.8 Å off the site. At a charge of +1, it has 5 O at 2.03 to 2.29 Å, where Sr had 6 O at 2.44 to 2.75 Å (of which 1 O is now 3.10 Å away), and lies 0.7 Å off the site, and 2 O atoms have moved 1.0 Å towards the defect's site, and two O have formed a bond of 1.53 Å.", "By these energies the crystal can't form from O₂ at 1000 K and 1 bar (−1.10 eV for O), so, of the growths that its competing phases allow, the one that needs the least of that gas is taken, whether or not it is the best. These energies put the crystal 63 meV per atom above its competing phases of other formulas, so it is taken as level with them, which narrows the chemical potentials' range or fixes them.", "The following capture's numbers are only for information, and aren't settled, since one of its two states is never stable. At a charge of 0 the defect can capture an electron from the conduction-band bottom, which frees 1.40 eV. The atoms then move, by 1.8 amu^½ Å in mass-weighted distance, and give 0.59 eV to phonons, so the emission peaks at 0.81 eV. Of that relaxation, 0.18 eV is the correction for the cell's size, mostly for the ions' polarisation beyond it. The motion and its forces are only those within the cell. By the forces that set off that motion, the phonons' mean energy is 46 meV, and so the Huang–Rhys factor is 13. That makes the band 0.39 eV wide at half its height in the cold, and 0.46 eV at 300 K. The two states' parabolas cross 0.28 eV up, which is the classical barrier to capture without light. Any error in HSE06's gap passes into these energies. This capture is at the level (0/−1), 0.52 eV above the valence-band top and 1.40 eV below the conduction-band bottom. That isn't among the levels above, since the state at a charge of 0 misses being stable by 0.25 eV where it comes nearest. In that state the hole traps itself. It is shared by two O, which close from 3.07 to 2.77 Å and hold 34% of its orbital each.", "With the Fermi level at the valence-band top, the formation energy is 1.61 eV at a charge of 0. By these runs that charge is never stable.", "No growth is in equilibrium with so unstable a crystal. Its own atoms' chemical potentials are on average 0.06 eV higher than those that are used, and one element's may be many times that, which would shift the formation energies, but not the levels."]}, "run_times": {"this_property": ["Our DFT code, r²SCAN single point (18 atoms, 81 k-points): 49 s on 4 vCPUs (Intel Xeon).", "Our DFT code, HSE06 single point with band energies (18 atoms, 80 k-points, bands at 4 k-points): 2.2 min on 16 vCPUs (AMD EPYC).", "Our DFT code, r²SCAN single point with band energies (18 atoms, 80 k-points, bands at 4 k-points): 23 s on 4 vCPUs (Intel Xeon).", "Our DFT code, r²SCAN DFPT Γ-point phonons, permittivity and Born charges with their ground state (18 atoms, 120 k-points, further k-points of its own for the field's response): 76 s on 16 vCPUs (AMD EPYC).", "pydefect, finite-size charge corrections, 26 runs: 2 to 3 s each on 4 vCPUs, summing to 61 s.", "Its runs, timed or not, include those on the perfect crystal, and any on an element, but not those behind its hull of competing phases."]}}